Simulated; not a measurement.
{"series": "Wet etching of SiH₂F–SiH₃, with 3 further water molecules", "what_changes": "the etchant", "about": "These values are gathered from the members' own records, and the series may have further members that aren't given here. A pair of members is compared in the methods that have both. The methods disagree on it if two put it in opposite orders, each by more than any stated margin, and it's otherwise too close to tell if one is within that margin. Signs are counted likewise. A percentage is null where the mean size is within the margin. Agreement between methods doesn't show that they're right.", "quantities": [{"quantity": "the free-energy barrier at 25 °C, in kJ/mol, as the largest rise from the separate reactants, their complex or an intermediate", "methods_and_checks": ["Each cluster is a free molecule, whose name gives the bond that breaks after a dash, or as atoms 1 and 2 of its SMILES, and one step's rate isn't a film's etch rate. The functionals' values are def2-TZVPD single points by PySCF 2.15.1, in SMD water unless another continuum is named, on B3LYP-D4's structures, which a learned potential proposed, and with B3LYP-D4's vibrations. Any CCSD(T) is Psi4 1.11's DLPNO, with MP2's correction to the basis limit and ωB97M-V's solvation. The separate reactants are the cluster alone, and the etchant with its waters, each at 1 mol/L but for water, which is pure. Every method's barrier is along the path whose top is the lowest found by ωB97M-V, though it may start from a minimum beside that path, and every method's highest free energy is on that same path, which needn't be the lowest by the other methods. These calculations missed their check against measurements. ωB97M-V's barriers are 13 kJ/mol (17%) off on average for molecules in water, and order 49 of 53 clearly different pairs rightly, but its differences are about as far off as the measured ones are large. Against films' etch rates it's 27 kJ/mol (30%) off for Si, Ge and their compounds, and 44 (54%) too low for metals' oxides. It orders only 24 of 35 clear pairs of films rightly, and wrongly makes nitride faster than silica in dilute HF, and Ge slower than Si in H₂O₂.", {"for": ["OH⁻", "H₃O⁺ (hydrolysis)", "water, helped by H₃PO₄", "water, helped by NH₃", "OH⁻ with N(CH₃)₄⁺"], "about": "Water's own path also runs in such a bath, so a barrier above water's doesn't mean that this etchant slows the step."}, {"for": ["H₃O⁺ (hydrolysis)"], "about": "H₃O⁺ has to stay beside the bond, and one of its own few waters attacks, so its barrier is probably higher than in a bath. "}, {"for": ["HF with H₃O⁺", "F⁻ with NH₄⁺", "HF₂⁻ with NH₄⁺", "OH⁻ with N(CH₃)₄⁺", "H₂O₂ with HF, as an oxidant", "H₂O₂ with F⁻, as an oxidant", "H₂O₂ with NH₃, as an oxidant", "H₂O₂ with HCl, as an oxidant", "peracetic acid with HF, as an oxidant", "H₂SO₅, as an oxidant"], "about": "The etchant's parts start together, and the cost of bringing them together from a dilute bath is left out."}, {"for": ["HO₂⁻, as an oxidant", "peracetic acid, as an oxidant", "H₂O₂ with HF, as an oxidant", "H₂O₂ with F⁻, as an oxidant", "H₂O₂ with NH₃, as an oxidant", "H₂O₂ with HCl, as an oxidant", "peracetic acid with HF, as an oxidant", "H₂SO₅, as an oxidant"], "about": "In our oxidations by peroxides, ωB97M-V is on average 14 kJ/mol (about 12% of the barrier) above CCSD(T) at 100 highest saddles whose O–O is over 1.7 Å, by up to 49, but on average level with it at 292 shorter ones. So a barrier with a long O–O is probably too high, and its choice between two mechanisms with unlike O–O lengths is unreliable."}, {"for": ["HO₂⁻, as an oxidant", "peracetic acid, as an oxidant", "H₂O₂ with HF, as an oxidant", "H₂O₂ with F⁻, as an oxidant", "H₂O₂ with NH₃, as an oxidant", "H₂O₂ with HCl, as an oxidant", "peracetic acid with HF, as an oxidant", "H₂SO₅, as an oxidant", "ClO⁻, as an oxidant"], "about": "The products' complex is the lowest oxidised form that was found, which may lie further steps beyond the last saddle."}, {"for": ["ClO⁻, as an oxidant"], "about": "The search sought only the transfer of the oxidant's O, and not of its Cl, which may be much faster."}], "members": [{"member": "water", "note": "Associative. Its record lists a doubt.", "ωB97M-V": 91.8, "PBE0-D3(BJ)": 89.1, "r²SCAN-D4": 84.0, "LC-ωPBE-D3(BJ)": 104.5, "CCSD(T)": 107.2}, {"member": "OH⁻", "note": "Associative. Its record lists a doubt.", "ωB97M-V": 31.7, "PBE0-D3(BJ)": 32.5, "r²SCAN-D4": 30.8, "LC-ωPBE-D3(BJ)": 32.8, "CCSD(T)": 34.2}, {"member": "H₃O⁺ (hydrolysis)", "note": "Associative.", "PBE0-D3(BJ)": 149.4, "r²SCAN-D4": 144.2, "LC-ωPBE-D3(BJ)": 164.0, "CCSD(T)": 169.7}, {"member": "HF", "note": "Associative.", "ωB97M-V": 83.7, "PBE0-D3(BJ)": 84.3, "r²SCAN-D4": 78.9, "LC-ωPBE-D3(BJ)": 98.2, "CCSD(T)": 94.7}, {"member": "F⁻", "note": "Associative. Its record lists a doubt.", "ωB97M-V": 58.0, "PBE0-D3(BJ)": 66.9, "r²SCAN-D4": 62.4, "LC-ωPBE-D3(BJ)": 83.1, "CCSD(T)": 63.4}, {"member": "HF₂⁻", "note": "Associative.", "ωB97M-V": 75.6, "PBE0-D3(BJ)": 77.0, "r²SCAN-D4": 71.7, "LC-ωPBE-D3(BJ)": 95.4, "CCSD(T)": 86.0}, {"member": "HF with H₃O⁺", "note": "Associative. Its zero leaves out the coming together of HF and H₃O⁺ from a dilute bath, whose free energy is +21 kJ/mol by ωB97M-V at 1 mol/L, from three waters round each.", "ωB97M-V": 115.5, "PBE0-D3(BJ)": 119.7, "r²SCAN-D4": 115.4, "LC-ωPBE-D3(BJ)": 133.2, "CCSD(T)": 125.4}, {"member": "F⁻ with NH₄⁺", "note": "Associative. Its zero leaves out the coming together of F⁻ and NH₄⁺ from a dilute bath, whose free energy is −6 kJ/mol by ωB97M-V at 1 mol/L, from three waters round each.", "ωB97M-V": 73.8, "PBE0-D3(BJ)": 77.8, "r²SCAN-D4": 76.9, "LC-ωPBE-D3(BJ)": 93.8, "CCSD(T)": 84.6}, {"member": "HF₂⁻ with NH₄⁺", "note": "Associative. Its zero leaves out the coming together of HF₂⁻ and NH₄⁺ from a dilute bath, whose free energy is +11 kJ/mol by ωB97M-V at 1 mol/L, from three waters round each.", "ωB97M-V": 72.7, "PBE0-D3(BJ)": 75.6, "r²SCAN-D4": 71.7, "LC-ωPBE-D3(BJ)": 89.2, "CCSD(T)": 81.5}, {"member": "water, helped by H₃PO₄", "note": "Associative. Its record lists a doubt.", "ωB97M-V": 103.7, "PBE0-D3(BJ)": 101.7, "r²SCAN-D4": 97.4, "LC-ωPBE-D3(BJ)": 115.8}, {"member": "water, helped by NH₃", "note": "Associative.", "ωB97M-V": 40.7, "PBE0-D3(BJ)": 40.4, "r²SCAN-D4": 36.7, "LC-ωPBE-D3(BJ)": 52.7, "CCSD(T)": 54.7}, {"member": "OH⁻ with N(CH₃)₄⁺", "note": "Associative. Its zero leaves out the coming together of C₄H₁₂N⁺ and OH⁻ from a dilute bath, whose free energy is +6 kJ/mol by ωB97M-V at 1 mol/L, from three waters round each. Its record lists a doubt.", "ωB97M-V": 27.4, "PBE0-D3(BJ)": 27.0, "r²SCAN-D4": 28.4, "LC-ωPBE-D3(BJ)": 41.0}, {"member": "NH₂O⁻", "note": "Associative. Its record lists a doubt.", "ωB97M-V": 75.8, "PBE0-D3(BJ)": 71.8, "r²SCAN-D4": 70.5, "LC-ωPBE-D3(BJ)": 74.1, "CCSD(T)": 76.3}, {"member": "HO₂⁻, as an oxidant", "note": "Oxidation in several steps.", "ωB97M-V": 33.8, "PBE0-D3(BJ)": 32.9, "r²SCAN-D4": 29.1, "LC-ωPBE-D3(BJ)": 52.2, "CCSD(T)": 34.7}, {"member": "peracetic acid, as an oxidant", "note": "Oxidation in several steps.", "ωB97M-V": 76.2, "PBE0-D3(BJ)": 61.5, "r²SCAN-D4": 28.0, "LC-ωPBE-D3(BJ)": 93.9}, {"member": "H₂O₂ with HF, as an oxidant", "note": "Oxidation in one step. Its zero leaves out the coming together of HF and H₂O₂ from a dilute bath, whose free energy is +10 kJ/mol by ωB97M-V at 1 mol/L, from three waters round each.", "ωB97M-V": 76.5, "PBE0-D3(BJ)": 67.4, "r²SCAN-D4": 39.4, "LC-ωPBE-D3(BJ)": 92.4, "CCSD(T)": 82.1}, {"member": "H₂O₂ with F⁻, as an oxidant", "note": "Oxidation in several steps. Its zero leaves out the coming together of F⁻ and H₂O₂ from a dilute bath, whose free energy is −6 kJ/mol by ωB97M-V at 1 mol/L, from three waters round each.", "ωB97M-V": 69.9, "PBE0-D3(BJ)": 54.9, "r²SCAN-D4": 49.5, "LC-ωPBE-D3(BJ)": 92.6, "CCSD(T)": 63.2}, {"member": "H₂O₂ with NH₃, as an oxidant", "note": "Oxidation in several steps. Its zero leaves out the coming together of NH₃ and H₂O₂ from a dilute bath, whose free energy is +3 kJ/mol by ωB97M-V at 1 mol/L, from three waters round each.", "ωB97M-V": 33.4, "PBE0-D3(BJ)": 23.8, "r²SCAN-D4": 19.0, "LC-ωPBE-D3(BJ)": 51.7}, {"member": "H₂O₂ with HCl, as an oxidant", "note": "Oxidation in one step. Its zero leaves out the coming together of Cl⁻, H₃O⁺ and H₂O₂ from a dilute bath, whose free energy is +42 kJ/mol by ωB97M-V at 1 mol/L, from three waters round each.", "ωB97M-V": 93.5, "PBE0-D3(BJ)": 84.6, "r²SCAN-D4": 55.8, "LC-ωPBE-D3(BJ)": 110.7, "CCSD(T)": 94.8}, {"member": "peracetic acid with HF, as an oxidant", "note": "Oxidation in several steps. Its zero leaves out the coming together of C₂H₄O₃ and HF from a dilute bath, whose free energy is +7 kJ/mol by ωB97M-V at 1 mol/L, from three waters round each.", "ωB97M-V": 78.8, "PBE0-D3(BJ)": 62.7, "r²SCAN-D4": 32.4, "LC-ωPBE-D3(BJ)": 93.1}, {"member": "H₂SO₅, as an oxidant", "note": "Oxidation in several steps. Its zero leaves out the coming together of HSO₅⁻ and H₃O⁺ from a dilute bath, whose free energy is +20 kJ/mol by ωB97M-V at 1 mol/L, from three waters round each.", "ωB97M-V": 91.7, "PBE0-D3(BJ)": 81.0, "LC-ωPBE-D3(BJ)": 103.3}, {"member": "ClO⁻, as an oxidant", "note": "Oxidation in several steps. Its record lists a doubt.", "ωB97M-V": 40.7, "PBE0-D3(BJ)": 41.6, "r²SCAN-D4": 38.3, "LC-ωPBE-D3(BJ)": 51.2, "CCSD(T)": 44.6}]}, {"quantity": "the path's highest free energy above the separate reactants at 25 °C, in kJ/mol", "methods_and_checks": ["Each cluster is a free molecule, whose name gives the bond that breaks after a dash, or as atoms 1 and 2 of its SMILES, and one step's rate isn't a film's etch rate. The functionals' values are def2-TZVPD single points by PySCF 2.15.1, in SMD water unless another continuum is named, on B3LYP-D4's structures, which a learned potential proposed, and with B3LYP-D4's vibrations. Any CCSD(T) is Psi4 1.11's DLPNO, with MP2's correction to the basis limit and ωB97M-V's solvation. The separate reactants are the cluster alone, and the etchant with its waters, each at 1 mol/L but for water, which is pure. Every method's barrier is along the path whose top is the lowest found by ωB97M-V, though it may start from a minimum beside that path, and every method's highest free energy is on that same path, which needn't be the lowest by the other methods. These calculations missed their check against measurements. ωB97M-V's barriers are 13 kJ/mol (17%) off on average for molecules in water, and order 49 of 53 clearly different pairs rightly, but its differences are about as far off as the measured ones are large. Against films' etch rates it's 27 kJ/mol (30%) off for Si, Ge and their compounds, and 44 (54%) too low for metals' oxides. It orders only 24 of 35 clear pairs of films rightly, and wrongly makes nitride faster than silica in dilute HF, and Ge slower than Si in H₂O₂.", {"for": ["OH⁻", "H₃O⁺ (hydrolysis)", "water, helped by H₃PO₄", "water, helped by NH₃", "OH⁻ with N(CH₃)₄⁺"], "about": "Water's own path also runs in such a bath, so a barrier above water's doesn't mean that this etchant slows the step."}, {"for": ["H₃O⁺ (hydrolysis)"], "about": "H₃O⁺ has to stay beside the bond, and one of its own few waters attacks, so its barrier is probably higher than in a bath. "}, {"for": ["HF with H₃O⁺", "F⁻ with NH₄⁺", "HF₂⁻ with NH₄⁺", "OH⁻ with N(CH₃)₄⁺", "H₂O₂ with HF, as an oxidant", "H₂O₂ with F⁻, as an oxidant", "H₂O₂ with NH₃, as an oxidant", "H₂O₂ with HCl, as an oxidant", "peracetic acid with HF, as an oxidant", "H₂SO₅, as an oxidant"], "about": "The etchant's parts start together, and the cost of bringing them together from a dilute bath is left out."}, {"for": ["HO₂⁻, as an oxidant", "peracetic acid, as an oxidant", "H₂O₂ with HF, as an oxidant", "H₂O₂ with F⁻, as an oxidant", "H₂O₂ with NH₃, as an oxidant", "H₂O₂ with HCl, as an oxidant", "peracetic acid with HF, as an oxidant", "H₂SO₅, as an oxidant"], "about": "In our oxidations by peroxides, ωB97M-V is on average 14 kJ/mol (about 12% of the barrier) above CCSD(T) at 100 highest saddles whose O–O is over 1.7 Å, by up to 49, but on average level with it at 292 shorter ones. So a barrier with a long O–O is probably too high, and its choice between two mechanisms with unlike O–O lengths is unreliable."}, {"for": ["HO₂⁻, as an oxidant", "peracetic acid, as an oxidant", "H₂O₂ with HF, as an oxidant", "H₂O₂ with F⁻, as an oxidant", "H₂O₂ with NH₃, as an oxidant", "H₂O₂ with HCl, as an oxidant", "peracetic acid with HF, as an oxidant", "H₂SO₅, as an oxidant", "ClO⁻, as an oxidant"], "about": "The products' complex is the lowest oxidised form that was found, which may lie further steps beyond the last saddle."}, {"for": ["ClO⁻, as an oxidant"], "about": "The search sought only the transfer of the oxidant's O, and not of its Cl, which may be much faster."}], "members": [{"member": "water", "PBE0-D3(BJ)": 89.1, "r²SCAN-D4": 84.0, "LC-ωPBE-D3(BJ)": 104.5, "CCSD(T)": 107.2, "ωB97M-V in C-PCM": 102.8}, {"member": "OH⁻", "PBE0-D3(BJ)": 32.5, "r²SCAN-D4": 30.8, "LC-ωPBE-D3(BJ)": 32.8, "CCSD(T)": 34.2, "ωB97M-V in C-PCM": 35.9}, {"member": "H₃O⁺ (hydrolysis)", "PBE0-D3(BJ)": 149.4, "r²SCAN-D4": 144.2, "LC-ωPBE-D3(BJ)": 164.0, "CCSD(T)": 169.7, "ωB97M-V in C-PCM": 176.9}, {"member": "HF", "PBE0-D3(BJ)": 84.3, "r²SCAN-D4": 78.9, "LC-ωPBE-D3(BJ)": 98.2, "CCSD(T)": 94.7, "ωB97M-V in C-PCM": 97.2}, {"member": "F⁻", "PBE0-D3(BJ)": 66.9, "r²SCAN-D4": 62.4, "LC-ωPBE-D3(BJ)": 83.1, "CCSD(T)": 63.4, "ωB97M-V in C-PCM": 50.4}, {"member": "HF₂⁻", "PBE0-D3(BJ)": 77.0, "r²SCAN-D4": 71.7, "LC-ωPBE-D3(BJ)": 95.4, "CCSD(T)": 86.0, "ωB97M-V in C-PCM": 70.1}, {"member": "HF with H₃O⁺", "PBE0-D3(BJ)": 119.7, "r²SCAN-D4": 115.4, "LC-ωPBE-D3(BJ)": 133.2, "CCSD(T)": 125.4, "ωB97M-V in C-PCM": 146.5}, {"member": "F⁻ with NH₄⁺", "PBE0-D3(BJ)": 77.8, "r²SCAN-D4": 76.9, "LC-ωPBE-D3(BJ)": 93.8, "CCSD(T)": 84.6, "ωB97M-V in C-PCM": 69.0}, {"member": "HF₂⁻ with NH₄⁺", "PBE0-D3(BJ)": 75.6, "r²SCAN-D4": 71.7, "LC-ωPBE-D3(BJ)": 89.2, "CCSD(T)": 81.5, "ωB97M-V in C-PCM": 76.3}, {"member": "water, helped by H₃PO₄", "PBE0-D3(BJ)": 101.7, "r²SCAN-D4": 97.4, "LC-ωPBE-D3(BJ)": 115.8, "ωB97M-V in C-PCM": 111.9}, {"member": "water, helped by NH₃", "PBE0-D3(BJ)": 40.4, "r²SCAN-D4": 36.7, "LC-ωPBE-D3(BJ)": 52.7, "CCSD(T)": 54.7, "ωB97M-V in C-PCM": 43.8}, {"member": "OH⁻ with N(CH₃)₄⁺", "PBE0-D3(BJ)": 26.3, "r²SCAN-D4": 28.4, "LC-ωPBE-D3(BJ)": 28.6, "ωB97M-V in C-PCM": 31.7}, {"member": "NH₂O⁻", "PBE0-D3(BJ)": 36.5, "r²SCAN-D4": 34.7, "LC-ωPBE-D3(BJ)": 37.7, "CCSD(T)": 42.6, "ωB97M-V in C-PCM": 38.2}, {"member": "HO₂⁻, as an oxidant", "PBE0-D3(BJ)": 32.9, "r²SCAN-D4": 29.1, "LC-ωPBE-D3(BJ)": 37.4, "CCSD(T)": 34.7, "ωB97M-V in C-PCM": 26.0}, {"member": "peracetic acid, as an oxidant", "PBE0-D3(BJ)": 61.5, "r²SCAN-D4": 28.0, "LC-ωPBE-D3(BJ)": 93.9, "ωB97M-V in C-PCM": 87.0}, {"member": "H₂O₂ with HF, as an oxidant", "PBE0-D3(BJ)": 67.4, "r²SCAN-D4": 39.4, "LC-ωPBE-D3(BJ)": 92.4, "CCSD(T)": 82.1, "ωB97M-V in C-PCM": 84.6}, {"member": "H₂O₂ with F⁻, as an oxidant", "PBE0-D3(BJ)": 54.9, "r²SCAN-D4": 49.5, "LC-ωPBE-D3(BJ)": 92.6, "CCSD(T)": 63.2, "ωB97M-V in C-PCM": 53.9}, {"member": "H₂O₂ with NH₃, as an oxidant", "PBE0-D3(BJ)": 23.8, "r²SCAN-D4": 19.0, "LC-ωPBE-D3(BJ)": 51.7, "ωB97M-V in C-PCM": 39.9}, {"member": "H₂O₂ with HCl, as an oxidant", "PBE0-D3(BJ)": 84.6, "r²SCAN-D4": 55.8, "LC-ωPBE-D3(BJ)": 110.7, "CCSD(T)": 94.8, "ωB97M-V in C-PCM": 102.1}, {"member": "peracetic acid with HF, as an oxidant", "PBE0-D3(BJ)": 62.7, "r²SCAN-D4": 32.4, "LC-ωPBE-D3(BJ)": 93.1, "ωB97M-V in C-PCM": 88.1}, {"member": "H₂SO₅, as an oxidant", "PBE0-D3(BJ)": 81.0, "LC-ωPBE-D3(BJ)": 103.3, "ωB97M-V in C-PCM": 103.6}, {"member": "ClO⁻, as an oxidant", "PBE0-D3(BJ)": 41.6, "r²SCAN-D4": 38.3, "LC-ωPBE-D3(BJ)": 49.1, "CCSD(T)": 44.6, "ωB97M-V in C-PCM": 37.3}]}, {"quantity": "the free energy of the whole reaction with the neutral reagent, between separate molecules with no explicit water at 25 °C, in kJ/mol", "methods_and_checks": ["Each cluster is a free molecule, whose name gives the bond that breaks after a dash, or as atoms 1 and 2 of its SMILES, and one step's rate isn't a film's etch rate. The functionals' values are def2-TZVPD single points by PySCF 2.15.1, in SMD water unless another continuum is named, on B3LYP-D4's structures, which a learned potential proposed, and with B3LYP-D4's vibrations. Any CCSD(T) is Psi4 1.11's DLPNO, with MP2's correction to the basis limit and ωB97M-V's solvation. The separate reactants are the cluster alone, and the etchant with its waters, each at 1 mol/L but for water, which is pure.", "Against eight measured equilibria, ωB97M-V's net reactions are 28 kJ/mol (109%) too favourable for the four in which HF replaces a borate's OH, and 6 (47%) off on average for the rest.", {"for": ["HF"], "about": "Against the NBS tables (Wagman et al., J. Phys. Chem. Ref. Data 11, Suppl. 2, 1982), ωB97M-V in SMD hydrates a lone HF 14 kJ/mol (43%) too weakly, and a water 4 kJ/mol (16%) too strongly, which by itself makes the side with HF too high."}], "members": [{"member": "water", "ωB97M-V": -121.2, "PBE0-D3(BJ)": -100.6, "r²SCAN-D4": -114.8, "LC-ωPBE-D3(BJ)": -107.1, "CCSD(T)": -116.6, "ωB97M-V in C-PCM": -125.6}, {"member": "HF", "ωB97M-V": -147.7, "PBE0-D3(BJ)": -125.5, "r²SCAN-D4": -142.9, "LC-ωPBE-D3(BJ)": -132.2, "CCSD(T)": -144.3, "ωB97M-V in C-PCM": -149.1}, {"member": "H₂O₂, as an oxidant", "ωB97M-V": -535.8, "PBE0-D3(BJ)": -509.3, "r²SCAN-D4": -524.1, "LC-ωPBE-D3(BJ)": -523.8, "CCSD(T)": -546.3, "ωB97M-V in C-PCM": -538.2}, {"member": "peracetic acid, as an oxidant", "ωB97M-V": -539.2, "PBE0-D3(BJ)": -510.3, "r²SCAN-D4": -518.0, "LC-ωPBE-D3(BJ)": -528.2, "CCSD(T)": -546.9, "ωB97M-V in C-PCM": -539.6}, {"member": "H₂SO₅, as an oxidant", "ωB97M-V": -558.0, "PBE0-D3(BJ)": -531.3, "r²SCAN-D4": -538.7, "LC-ωPBE-D3(BJ)": -549.5, "CCSD(T)": -566.1, "ωB97M-V in C-PCM": -559.5}], "agreement": {"margin": 4.0, "all methods": {"on_each_member's_sign": {"agree": 5, "disagree": 0}, "on_each_pair's_order": {"agree": 9, "disagree": 1}}, "PBE0-D3(BJ) against ωB97M-V": {"on_each_member's_sign": {"agree": 5, "disagree": 0}, "on_each_pair's_order": {"agree": 9, "disagree": 0, "too_close_to_tell": 1}, "mean_difference": 25.0, "mean_absolute_difference_as_percent_of_the_mean_size": 6.6, "mean_absolute_difference_in_changes_between_members_as_percent_of_their_mean_size": 1.7}, "r²SCAN-D4 against ωB97M-V": {"on_each_member's_sign": {"agree": 5, "disagree": 0}, "on_each_pair's_order": {"agree": 9, "disagree": 0, "too_close_to_tell": 1}, "mean_difference": 12.7, "mean_absolute_difference_as_percent_of_the_mean_size": 3.3, "mean_absolute_difference_in_changes_between_members_as_percent_of_their_mean_size": 3.6}, "LC-ωPBE-D3(BJ) against ωB97M-V": {"on_each_member's_sign": {"agree": 5, "disagree": 0}, "on_each_pair's_order": {"agree": 9, "disagree": 0, "too_close_to_tell": 1}, "mean_difference": 12.2, "mean_absolute_difference_as_percent_of_the_mean_size": 3.2, "mean_absolute_difference_in_changes_between_members_as_percent_of_their_mean_size": 1.4}, "CCSD(T) against ωB97M-V": {"on_each_member's_sign": {"agree": 5, "disagree": 0}, "on_each_pair's_order": {"agree": 9, "disagree": 0, "too_close_to_tell": 1}, "mean_difference": -3.66, "mean_absolute_difference_as_percent_of_the_mean_size": 1.8, "mean_absolute_difference_in_changes_between_members_as_percent_of_their_mean_size": 3.3}, "ωB97M-V in C-PCM against ωB97M-V": {"on_each_member's_sign": {"agree": 5, "disagree": 0}, "on_each_pair's_order": {"agree": 9, "disagree": 0, "too_close_to_tell": 1}, "mean_difference": -2.02, "mean_absolute_difference_as_percent_of_the_mean_size": 0.5, "mean_absolute_difference_in_changes_between_members_as_percent_of_their_mean_size": 0.7}}}]}